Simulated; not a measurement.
{"formula": "K2PuSnBr8", "space_group": "P2/m", "property": "magnetic ground state among collinear orders", "method": {"name": "r²SCAN+U (U = 1 eV on Pu)", "program": "dft", "known_error": "Our tests don't give its error for the magnetic order of a compound of Np or Pu, and it can choose the wrong order, or give one to a crystal that really has none."}, "notes": ["The moments are spins alone, and a site's is that within a sphere whose radius is about 0.4 of its atom's shortest bond.", "A label such as Br2 counts that element's sites, in the structure's order.", "The values with spin–orbit coupling rest on a further run, with no atom moved and the spins started along c. All the others leave it out. A small change in an actinide's spin doesn't show that the coupling matters little.", "The moments on plutonium are the spins alone, without the orbital moment, which opposes the spin and is usually as large or larger. The real moments on plutonium, and their order, may be quite different, or they may vanish. With five 5f electrons plutonium's real moment is about 1 μB at most, and with six it is zero, so a larger spin here doesn't mean a larger real moment."], "caution": "Some of these results are doubtful; see the notes after them.", "structure": {"cell": {"a": 7.011, "b": 8.834, "c": 7.335, "beta": 92.62}, "sites": [["K", "2i", 0, 0.2536, 0], ["Pu", "1g", 0.5, 0, 0.5], ["Sn", "1h", 0.5, 0.5, 0.5], ["Br", "2m", 0.2757, 0, 0.1714], ["Br", "2n", 0.2922, 0.5, 0.18], ["Br", "4o", 0.2735, 0.2567, 0.6294]], "relaxed_in": "r²SCAN+U (U = 1 eV on Pu)", "starting_structure": "a calculated one from the Alexandria database"}, "values": {"magnetic_order": "antiferromagnetic", "kind_of_order_is_decided_in_this_method": false, "net_moment_μB_per_formula_unit": 0.0, "site_moments_μB": {"Pu": [4.78, -4.78], "Sn": [0.21, -0.21], "Br2": [0.13, -0.13], "Br3": [0.07, -0.07]}, "with_spin_orbit": {"sizes_of_spin_moments_μB": {"Pu": 4.61, "Sn": 0.21}}, "without_it_on_the_same_k_points": {"sizes_of_spin_moments_μB": {"Pu": 4.78, "Sn": 0.21}}, "list_of_orders": [{"order": "the ground state's order (spins opposed in none of the Pu–Pu pairs at 7.01 Å, all at 7.33 Å and none at 8.83 Å)", "energy_meV_per_magnetic_atom": -3.5}, {"order": "spins opposed in all of the Pu–Pu pairs at 7.01 Å, all at 7.33 Å and none at 8.83 Å", "energy_meV_per_magnetic_atom": -0.8}, {"order": "parallel spins", "energy_meV_per_magnetic_atom": 0}, {"order": "spins opposed in all of the Pu–Pu pairs at 7.01 Å, all at 7.33 Å and all at 8.83 Å", "energy_meV_per_magnetic_atom": 13.7}]}, "ground_state": {"method": "r²SCAN+U", "program": "dft", "energy_above_hull_meV_per_atom": 97}, "notes_on_the_results": {"notes": ["By their coarse meshes of k-points, the list's energies can be several meV off.", "The magnetic order is undecided, since the lowest states are too close to rank with confidence. One of them has a net moment of 4.0 μB per formula unit, and the values are for another. Spins are parallel out to 7.01 Å, and opposed in all of the Pu–Pu pairs at 7.33 Å and in none at 8.83 Å. The spins form alternating (001) layers, 7.3 Å apart. With its spins parallel, the net moment is 4.04 μB per formula unit, which counts the spin outside the spheres too.", "This is the lowest state found from nine collinear starts. The list's distances and energies, per Pu, are from rougher runs with fewer k-points, on the structure relaxed from parallel spins. With the full k-points, and relaxed only where that promised a gain, this state lies 3.2 meV per Pu below parallel spins. Relaxing this order promised next to no gain, so its structure is the one to which the parallel start relaxed. The list leaves out further states, from +16.4 up.", "The electrons with a U may settle in several states, and this is the lowest that a search found in this cell."]}}